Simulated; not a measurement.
{"formula": "NiIrSe4", "space_group": "C2/m", "property": "one free layer's structure and bands, and the energy to peel it off the crystal", "method": {"name": "r²SCAN+rVV10", "program": "dft", "known_error": "In our tests its exfoliation energies lay within the wide scatter of measurements for three crystals and 35% under the one measurement for a fourth, and of gapless layers only graphene has been compared, whose work function it put 0.3 eV too low."}, "notes": ["Energies are for each Å² that the layer has in the crystal.", "The layer's values leave out spin–orbit coupling.", "The shortest contact between the crystal's layers is Se–Se.", "The layer was relaxed with about 14 Å of vacuum between its images, keeping its symmetry, and wasn't tested for distortions or unstable vibrations. Its cell is converged to about 0.3% by its stress, with any steps made between relaxations in fixed cells.", "The space group and the ground state are the bulk crystal's, as are the sizes of the errors in the later notes, though their warnings about the method hold for the layer too."], "caution": "Some of these results are doubtful; see the notes after them.", "values": {"exfoliation_energy_meV_per_Å2": 38.4, "exfoliation_energy_meV_per_atom": 145, "exfoliation_energy_from_a_better_stacking_meV_per_Å2": 39.8, "layer_band_gap_eV": 0.0, "layer_states_at_fermi_level_per_eV_per_atom": 0.44, "layer_work_function_eV": 5.43, "layer_magnetic_order": "none", "layer_thickness_between_outermost_nuclei_Å": 2.72, "layer_strain_when_freed_percent": {"least": -4.7, "greatest": 0.3}, "layer_spacing_in_the_crystal_Å": 5.03, "shortest_contact_between_layers_Å": 3.23}, "structure": {"free_layer": {"layer_group_in_its_standard_setting": "p2/m11", "cell": {"a": 3.641, "b": 5.975, "gamma": 90.0}, "columns": ["element", "x", "y", "height_Å"], "atoms": [["Ni", 0.0, 0.0, 0.0], ["Ir", 0.5, 0.5, 0.0], ["Se", 0.0, 0.3343, -1.362], ["Se", 0.5, 0.8547, -1.25], ["Se", 0.5, 0.1453, 1.25], ["Se", 0.0, 0.6657, 1.362]], "relaxed_in": "r²SCAN+rVV10"}, "bulk_crystal": {"cell": {"a": 11.828, "b": 3.63, "c": 6.268, "beta": 121.74}, "sites": [["Ni", "2a", 0, 0, 0], ["Ir", "2d", 0, 0.5, 0.5], ["Se", "4i", 0.1265, 0, 0.7981], ["Se", "4i", 0.3785, 0, 0.7217]], "relaxed_in": "r²SCAN+rVV10", "starting_structure": "a calculated one from the Alexandria database"}}, "ground_state": {"method": "r²SCAN+rVV10", "program": "dft", "energy_above_hull_meV_per_atom": 39, "magnetic_order": "none"}, "notes_on_the_results": {"notes": ["By an estimate from runs of rigid layers, the crystal would gain 1.5 meV/Å² by sliding its layers to another stacking."]}, "run_times": {"this_property": ["r²SCAN+rVV10 single point, 11 runs (6 atoms): from 13 s (135 k-points, spin-polarised, cell with vacuum) to 35 s (1,755 k-points) on 16 vCPUs, summing to 4.2 min.", "r²SCAN+rVV10 single point, 2 runs (6 atoms, cell with vacuum): 24 s (135 k-points) and 24 s (150 k-points) on 4 vCPUs (AMD EPYC).", "r²SCAN+rVV10 relaxation in a fixed cell, 9 runs (6 atoms, 135 k-points, cell with vacuum): from 9 s (5 steps) to 52 s (spin-polarised, 6 steps) on 16 vCPUs, summing to 3.2 min.", "r²SCAN+rVV10 single point with band energies (6 atoms, 150 k-points, bands at 187 k-points, cell with vacuum): 16 s on 16 vCPUs (AMD EPYC).", "Together these used 2.1 vCPU-hours."]}}